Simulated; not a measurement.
{"formula": "Sr2PdCu", "space_group": "P2_1/m", "property": "orbital make-up of the electronic states", "method": {"name": "r²SCAN, with Löwdin's projections of the states", "program": "our DFT code", "known_error": "In our tests on 61 crystals, our DFT code and VASP agreed within 0.05 eV on a centre and 1 point on a share nine times in ten, but another choice of orbitals often changes a share by 10 to 60% of itself, and typically moves a centre by 0.1 eV, or by 0.3 for an early metal's d and 0.7 for a metal's p."}, "notes": ["Our DFT code projects the states on free atoms' orbitals, made orthogonal by Löwdin's method, and our own script averages over energy, so counts and shares are approximate.", "A shell's centre is the mean energy of the middle 80% of its filled states, over all its element's atoms, and its marks are the means around their 10% and 90% points. Its count includes its share of the bonds, so a formally empty shell has one too.", "Energies are from the Fermi level, and states are counted down to −12 eV. A shell may have gaps between its marks, so its centre is a mean and needn't be a level. Weight in a distant band can pull a mark far out, and the centre too.", "Densities of states are of both spins, and are converged to about 5%, except beside narrow peaks and in dips. Those at the Fermi level are averaged over about 0.1 eV, so beside a steep edge they take in its tail.", "The empty d shell of Sr is projected on for the shares, and not for the counts.", "The d shell of Sr is wide enough to take in part of the neighbours' states, so its weight at the Fermi level can be too high."], "caution": "Some of these results are doubtful; see the notes after them.", "values": {"filled_shells": {"Pd 4d": {"electrons_per_atom": 9.7, "centre_eV": -2.83, "lower_mark_eV": -3.6, "upper_mark_eV": -2.0}, "Cu 3d": {"electrons_per_atom": 9.9, "centre_eV": -2.74, "lower_mark_eV": -3.4, "upper_mark_eV": -2.0}}, "states_at_the_fermi_level_per_eV_per_atom": 0.45, "mean_states_per_eV_per_atom_in_ranges_from_the_fermi_level": {"−1.5 to 0 eV": 0.42, "−0.3 to 0 eV": 0.45, "0 to 0.3 eV": 0.43, "0 to 1.5 eV": 0.71}, "shares_at_the_fermi_level_percent": {"Sr 4d": 48, "Pd 4d": 6, "Cu 3d": 3, "the rest": 43}, "states_at_the_fermi_level_per_eV_per_atom_of_its_element": {"Sr 4d": 0.43, "Pd 4d": 0.11, "Cu 3d": 0.05}}, "structure": {"cell": {"a": 6.151, "b": 4.436, "c": 8.694, "beta": 110.7}, "sites": [["Sr", "2e", 0.2196, 0.25, 0.4324], ["Sr", "2e", 0.2239, 0.25, 0.9286], ["Pd", "2e", 0.6174, 0.25, 0.2791], ["Cu", "2e", 0.6203, 0.25, 0.7798]], "relaxed_in": "r²SCAN", "starting_structure": "a calculated one from the Open Quantum Materials Database"}, "ground_state": {"method": "r²SCAN", "program": "our DFT code", "energy_above_hull_meV_per_atom": 8, "magnetic_order": "none"}, "notes_on_the_results": {"notes": ["Within 1.5 eV of the Fermi level the density of states, per eV and atom and averaged over about 0.1 eV, is highest (1.23) at +1.30 eV. Within 1.5 eV of the Fermi level it is lowest (0.20) at −0.70 eV.", "The rest of the states lies in shells that aren't named, such as most elements' outer s, or in no orbital, as between the atoms. At the Fermi level it is so large that the named shells are a poor description. Most metals' empty p shells aren't projected on, so their neighbours' counts and shares take in part of that weight."]}, "run_times": {"this_property": ["Our DFT code, r²SCAN single point with density of states, 2 runs (8 atoms, 240 k-points, 1,440-point k-mesh for the density of states): 42 to 48 s each on 16 vCPUs (AMD EPYC).", "Of these, the runs added for the analysis of the shells (methods run: r²SCAN) used 13 vCPU-minutes.", "Of these, the runs added for the analysis of the Fermi level (methods run: r²SCAN) used 11 vCPU-minutes.", "A calculation may also rest on runs that weren't added for it."]}}